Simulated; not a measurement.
{"material": "amorphous Sb₁₆Te₈₄", "nominal_atomic_percent": {"Sb": 16.0, "Te": 84.0}, "how_its_cells_were_made": "A learned potential (a NEP) cooled 6 melts of about 100 atoms (starting temperature 1200 K) at 0.7 to 2.1 K/ps, under 0.3 GPa, and another, PET-MAD, annealed them. VASP, in r²SCAN+rVV10 without spin, then relaxed each glass's atoms and volume at 0 K. The melts were cooled under a load, which was chosen to bring six trial glasses near their measured densities. So fast a quench leaves more disorder than a real glass has, and the composition may really crystallise or unmix.", "remarks": ["Some of these results are doubtful; see the notes after them."], "cell": "Number 4 of 5. One cell's values scatter about the glass's.", "atoms_in_the_cell": {"Sb": 16, "Te": 84}, "structure": {"method": "A learned potential's quench, last relaxed in r²SCAN+rVV10 by our DFT code.", "cubic_cell_side_angstrom": 15.292, "positions_angstrom": {"Sb": [[10.55, 13.15, 9.0], [3.25, 4.09, 12.96], [5.98, 9.81, 6.19], [11.76, 8.95, 0.67], [5.81, 1.21, 12.32], [2.23, 7.76, 3.82], [7.89, 3.7, 6.21], [13.58, 7.77, 4.97], [10.88, 5.61, 13.69], [10.57, 9.29, 11.55], [13.55, 6.02, 10.14], [4.72, 1.95, 8.29], [11.71, 3.71, 4.14], [6.18, 13.04, 8.44], [12.65, 13.87, 5.37], [3.05, 11.33, 2.24]], "Te": [[3.3, 10.11, 5.06], [14.53, 8.25, 1.14], [13.07, 4.24, 15.04], [2.63, 3.48, 7.1], [0.35, 8.29, 8.65], [1.68, 2.75, 1.31], [10.43, 2.19, 6.19], [14.23, 0.22, 14.7], [12.64, 15.27, 8.02], [3.55, 5.89, 8.13], [10.22, 2.17, 0.65], [2.3, 6.26, 11.2], [6.06, 1.61, 5.55], [11.65, 5.81, 6.04], [6.76, 14.29, 1.5], [3.26, 1.99, 11.05], [14.99, 13.41, 1.06], [2.0, 0.85, 14.6], [9.81, 11.02, 13.83], [11.99, 12.63, 12.95], [0.89, 6.94, 13.47], [2.65, 11.83, 14.47], [6.54, 12.54, 5.71], [12.7, 11.94, 2.52], [4.74, 1.83, 14.85], [11.04, 11.81, 6.46], [7.1, 7.11, 8.86], [10.17, 15.14, 11.68], [0.2, 9.82, 11.63], [14.52, 1.77, 2.3], [8.91, 7.23, 4.9], [0.31, 2.64, 9.44], [1.2, 0.51, 6.42], [5.68, 6.29, 6.25], [8.26, 14.99, 7.81], [5.79, 5.24, 12.79], [14.39, 6.03, 2.85], [14.47, 3.05, 4.85], [10.49, 6.51, 1.22], [4.05, 14.72, 3.0], [3.98, 2.12, 3.45], [13.7, 1.6, 11.31], [1.4, 14.16, 4.27], [5.81, 11.65, 1.3], [8.25, 11.14, 9.57], [14.81, 13.71, 8.91], [6.85, 8.76, 3.67], [3.55, 8.67, 1.32], [7.99, 1.88, 2.29], [8.47, 7.29, 12.33], [9.43, 5.54, 9.63], [11.07, 9.65, 3.57], [8.66, 10.97, 2.73], [8.67, 1.47, 9.92], [3.28, 14.8, 8.14], [8.95, 3.37, 13.84], [11.5, 7.62, 8.99], [11.58, 4.14, 11.16], [3.69, 9.41, 13.63], [8.23, 14.76, 13.88], [10.41, 15.26, 4.03], [4.7, 13.99, 11.8], [12.68, 8.0, 12.99], [14.93, 4.4, 13.07], [8.77, 9.27, 7.51], [3.72, 10.45, 9.15], [10.27, 13.38, 1.73], [4.6, 5.81, 0.27], [1.8, 11.91, 10.53], [4.15, 5.67, 3.87], [8.34, 4.54, 3.56], [13.62, 10.01, 7.55], [0.05, 11.81, 6.11], [12.57, 11.45, 10.46], [7.25, 6.46, 0.92], [0.6, 6.72, 6.31], [15.2, 10.33, 3.62], [14.81, 14.37, 11.79], [13.64, 4.04, 8.0], [15.07, 11.45, 14.11], [5.35, 9.99, 11.36], [6.99, 12.55, 12.7], [6.58, 4.45, 10.07], [7.49, 8.69, 14.53]]}}, "density": {"method": "The volume that VASP's r²SCAN+rVV10 gave after the learned potential's quench.", "known_error": "It was about 4% under the measured density in 32 chalcogenide glasses and films.", "g_per_cm3": 5.88}, "thermal_conductivity": {"method": "Calculated by the harmonic theory of Allen and Feldman, in r²SCAN+rVV10 without spin, by our plane-wave PAW DFT code. That relaxed the cell's atoms again at its volume, to 0.003 eV/Å, and found its force constants by perturbation theory, at 300 eV and Γ. They were interpolated to 4×4×4 wavevectors. The long-ranged forces of the Born charges are left out in this cell, where the filled and empty levels at that k-point, which may be a defect's, lie within 0.5 eV, and the levels there are smeared by 0.05 eV. A mode's diffusivity sums its couplings to the others by the heat flux, and we gave that sum's delta function a Gaussian's standard deviation of 0.25 meV, which is four spacings of the lower half of the modes. The modes have Bose–Einstein statistics, and the structure is frozen at every temperature. Anharmonicity, the long free paths of sound waves, any electrons' heat and a film's interfaces are left out.", "known_error": "It usually reads low, and it failed its check on changes. For about 35 chalcogenide glasses and films at room temperature, it gave a median of about 0.75 of the measured value, and 0.6 to 1.15 for eight in ten. Most bulk selenides read about 0.7, as did Ge₂Sb₂Te₅, the best-measured film, while one laboratory's films and two Te-rich glasses mostly read high. It followed the changes among bulk Ge–Ga–Se glasses, but among like tellurides it did worse than assuming none. Other temperatures are unchecked, and many such glasses soften or crystallise below 600 K.", "cautions": ["Some of these results are doubtful; see the notes after them."], "at_300_k_w_per_m_k": 0.16, "along_x_y_and_z_at_300_k_w_per_m_k": [0.16, 0.161, 0.159], "by_temperature_w_per_m_k": {"100 K": 0.151, "150 K": 0.156, "200 K": 0.158, "250 K": 0.159, "300 K": 0.16, "400 K": 0.161, "500 K": 0.161, "600 K": 0.161}, "notes_on_the_results": {"cautions": ["In this cell, some interpolated modes away from Γ are imaginary, and are left out."]}}, "notes_on_the_results": {"remarks": ["2 of the 6 melts showed Bragg peaks at first, and ended amorphous only when cooled again, faster.", "1 of the 6 melts ended with crystallites or stacked layers, and is left out."]}, "run_times": ["r²SCAN+rVV10 relaxation, perturbation theory and Allen–Feldman sums in our DFT code (100 atoms): 3,204 s on 16 vCPUs (AMD EPYC)."]}